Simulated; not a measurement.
{"material": "amorphous Mg₀.₆Nb₀.₄O₁.₆ on GaN", "family": "amorphous insulators on GaN and silicon carbide", "design": {"channel": "GaN", "host": "Mg", "guest": "Nb", "share": 0.4, "nitrogen": 0}, "what": "one periodic stack of amorphous Mg₀.₆Nb₀.₄O₁.₆ and GaN(0001), with two interfaces", "formula": "Ga120Mg27Nb18H18N120O81", "method": "Quenched from the melt with the learned potential PET-MAD, and partly relaxed in r²SCAN with the channel's inner planes held. The barriers use this stack's line-up, HSE06 edges for the channel, and dielectric-dependent PBE0 edges for the vibrating glass. The channel is two mirrored halves, whose backs are capped with hydrogen and face each other across a gap.", "check_against_measurements": {"summary": "Barriers for holes were compared with 18 photoemission values from three groups, mostly of simple oxides on GaN. A change of insulator within one group's values was 0.63 eV off, against 1.03 eV for predicting no change, but among the metal oxides alone it was hardly better than predicting no change. Barriers for electrons failed the same check (1.6 eV off, no better than no change), and oxynitrides, the interface's own dipole and the other properties are unchecked.", "properties": {"barrier for holes": {"bar": "missed, with an error in a change of 0.63 eV, where 0.5 was allowed and predicting no change gives 1.03", "least_change_taken_as_resolved": "0.65 eV"}}, "failed": {"barrier for electrons": "an error in a change of 1.63 eV, against a bar of 0.50 and 1.60 for predicting no change"}}, "known_limit": "Against 12 measured cases on GaN and SiC, ten of this method's conduction edges were within about 0.8 eV, as often high as low. MgO's was about 3 eV too low, and that of an oxide of Al and Ti 1.5 eV too high. So a change in the barrier for electrons between insulators was no better than predicting none.", "caveats": ["By our own rule, a cell is partly crystallised if its cations' strongest Bragg peak is over half a perfect crystal's. Glassy ones have 0.15 to 0.4 of it, and some lie between.", "The hybrid's gaps of these glasses can miss those of real films by about 2 eV either way. Silica's is 9.9 eV against a measured 8.9 (Afanas'ev and Stesmans, 2000), and MgO's barriers on GaN are 2.3 eV for holes and 0.1 for electrons, against a measured 1.2 and 2.8 (Supardan and colleagues, 2019)."], "why_null": "On GaN, this method put the conduction edge about 3 eV too low for MgO, and 1.5 eV too high for an oxide of Al and Ti, so it gives no barrier for electrons for insulators like those.", "against_photoemission": "This very pair wasn't compared. In the check's MgO on GaN, the insulator's conduction edge over the channel's valence edge is 2.91 eV below one group's measured value, and the barrier for holes is 1.12 eV above one group's measured value. This design may miss by another amount.", "quench_ps": 13.8, "partly_crystallised": false, "strongest_bragg_peak_of_the_cations": 0.351, "barriers_ev": {"electrons": null, "holes": 1.934}, "r2scan_gap_at_one_k_point_ev": 1.905, "largest_force_left_ev_angstrom": 0.071, "structure_from_learned_potential": {"lattice_angstrom": [[9.567, 5.524, 0.0], [-9.567, 5.524, 0.0], [0.0, 0.0, 46.063]], "sites_fractional": [["Ga", 0.0002, 0.5016, 0.6081], ["Ga", 0.1692, 0.8349, 0.6083], ["Ga", 0.9983, 0.0004, 0.6093], ["Ga", 0.1693, 0.3347, 0.6111], ["Ga", 0.3341, 0.6657, 0.6074], ["Ga", 0.3333, 0.1694, 0.609], ["Ga", 0.4989, 0.4986, 0.6098], ["Ga", 0.6642, 0.8356, 0.6126], ["Ga", 0.5002, 0.0045, 0.6088], ["Ga", 0.6649, 0.3339, 0.6077], ["Ga", 0.8346, 0.6686, 0.6111], ["Ga", 0.8325, 0.169, 0.607], ["N", 0.1671, 0.6665, 0.5943], ["N", 0.334, 0.0033, 0.5947], ["N", 0.1662, 0.1674, 0.595], ["N", 0.3351, 0.5, 0.5948], ["N", 0.5005, 0.8363, 0.5963], ["N", 0.4996, 0.3349, 0.5947], ["N", 0.6658, 0.6697, 0.597], ["N", 0.8284, 0.9984, 0.5954], ["N", 0.6661, 0.1689, 0.5938], ["N", 0.8332, 0.5011, 0.5952], ["N", 0.0006, 0.8332, 0.5957], ["N", 0.0024, 0.3355, 0.5957], ["Ga", 0.1668, 0.6668, 0.5524], ["Ga", 0.3335, 0.0007, 0.5527], ["Ga", 0.1666, 0.1669, 0.5532], ["Ga", 0.3335, 0.4992, 0.5529], ["Ga", 0.5012, 0.8341, 0.5533], ["Ga", 0.4996, 0.3335, 0.5526], ["Ga", 0.6666, 0.6675, 0.554], ["Ga", 0.8322, 0.9988, 0.5532], ["Ga", 0.6664, 0.1669, 0.5522], ["Ga", 0.8334, 0.5006, 0.5529], ["Ga", 0.9998, 0.8332, 0.5533], ["Ga", 0.0012, 0.3338, 0.553], ["N", 0.0, 0.5, 0.5388], ["N", 0.1667, 0.8333, 0.5388], ["N", 0.0, 0.0, 0.5388], ["N", 0.1667, 0.3333, 0.5388], ["N", 0.3333, 0.6667, 0.5388], ["N", 0.3333, 0.1667, 0.5388], ["N", 0.5, 0.5, 0.5388], ["N", 0.6667, 0.8333, 0.5388], ["N", 0.5, 0.0, 0.5388], ["N", 0.6667, 0.3333, 0.5388], ["N", 0.8333, 0.6667, 0.5388], ["N", 0.8333, 0.1667, 0.5388], ["Ga", 0.0, 0.5, 0.4963], ["Ga", 0.1667, 0.8333, 0.4963], ["Ga", 0.0, 0.0, 0.4963], ["Ga", 0.1667, 0.3333, 0.4963], ["Ga", 0.3333, 0.6667, 0.4963], ["Ga", 0.3333, 0.1667, 0.4963], ["Ga", 0.5, 0.5, 0.4963], ["Ga", 0.6667, 0.8333, 0.4963], ["Ga", 0.5, 0.0, 0.4963], ["Ga", 0.6667, 0.3333, 0.4963], ["Ga", 0.8333, 0.6667, 0.4963], ["Ga", 0.8333, 0.1667, 0.4963], ["N", 0.1667, 0.6667, 0.4825], ["N", 0.3333, 1.0, 0.4825], ["N", 0.1667, 0.1667, 0.4825], ["N", 0.3333, 0.5, 0.4825], ["N", 0.5, 0.8333, 0.4825], ["N", 0.5, 0.3333, 0.4825], ["N", 0.6667, 0.6667, 0.4825], ["N", 0.8333, 1.0, 0.4825], ["N", 0.6667, 0.1667, 0.4825], ["N", 0.8333, 0.5, 0.4825], ["N", 0.0, 0.8333, 0.4825], ["N", 1.0, 0.3333, 0.4825], ["Ga", 0.1667, 0.6667, 0.44], ["Ga", 0.3333, 1.0, 0.44], ["Ga", 0.1667, 0.1667, 0.44], ["Ga", 0.3333, 0.5, 0.44], ["Ga", 0.5, 0.8333, 0.44], ["Ga", 0.5, 0.3333, 0.44], ["Ga", 0.6667, 0.6667, 0.44], ["Ga", 0.8333, 1.0, 0.44], ["Ga", 0.6667, 0.1667, 0.44], ["Ga", 0.8333, 0.5, 0.44], ["Ga", 0.0, 0.8333, 0.44], ["Ga", 1.0, 0.3333, 0.44], ["N", 0.0, 0.5, 0.4261], ["N", 0.1667, 0.8333, 0.4261], ["N", 0.0, 0.0, 0.4261], ["N", 0.1667, 0.3333, 0.4261], ["N", 0.3333, 0.6667, 0.4261], ["N", 0.3333, 0.1667, 0.4261], ["N", 0.5, 0.5, 0.4261], ["N", 0.6667, 0.8333, 0.4261], ["N", 0.5, 0.0, 0.4261], ["N", 0.6667, 0.3333, 0.4261], ["N", 0.8333, 0.6667, 0.4261], ["N", 0.8333, 0.1667, 0.4261], ["Ga", 0.0, 0.5, 0.3836], ["Ga", 0.1667, 0.8333, 0.3836], ["Ga", 0.0, 0.0, 0.3836], ["Ga", 0.1667, 0.3333, 0.3836], ["Ga", 0.3333, 0.6667, 0.3836], ["Ga", 0.3333, 0.1667, 0.3836], ["Ga", 0.5, 0.5, 0.3836], ["Ga", 0.6667, 0.8333, 0.3836], ["Ga", 0.5, 0.0, 0.3836], ["Ga", 0.6667, 0.3333, 0.3836], ["Ga", 0.8333, 0.6667, 0.3836], ["Ga", 0.8333, 0.1667, 0.3836], ["N", 0.1667, 0.6667, 0.3697], ["N", 0.3333, 1.0, 0.3697], ["N", 0.1667, 0.1667, 0.3697], ["N", 0.3333, 0.5, 0.3697], ["N", 0.5, 0.8333, 0.3697], ["N", 0.5, 0.3333, 0.3697], ["N", 0.6667, 0.6667, 0.3697], ["N", 0.8333, 1.0, 0.3697], ["N", 0.6667, 0.1667, 0.3697], ["N", 0.8333, 0.5, 0.3697], ["N", 0.0, 0.8333, 0.3697], ["N", 1.0, 0.3333, 0.3697], ["H", 0.3333, 1.0, 0.3475], ["H", 0.1667, 0.1667, 0.3475], ["H", 0.3333, 0.5, 0.3475], ["H", 0.5, 0.8333, 0.3475], ["H", 0.6667, 0.6667, 0.3475], ["H", 0.6667, 0.1667, 0.3475], ["H", 0.8333, 0.5, 0.3475], ["H", 0.0, 0.8333, 0.3475], ["H", 1.0, 0.3333, 0.3475], ["Ga", 0.9992, 0.4997, 0.0011], ["Ga", 0.165, 0.8328, 0.0019], ["Ga", 0.9992, 0.9995, 0.0009], ["Ga", 0.1625, 0.331, 0.0005], ["Ga", 0.3319, 0.6663, 0.9996], ["Ga", 0.3325, 0.1676, 0.9984], ["Ga", 0.4975, 0.4983, 0.0015], ["Ga", 0.6642, 0.8309, 0.0012], ["Ga", 0.5009, 0.9998, 0.0006], ["Ga", 0.6629, 0.3305, 0.9984], ["Ga", 0.8304, 0.6662, 0.0013], ["Ga", 0.833, 0.1686, 0.0007], ["N", 0.1659, 0.6667, 0.0143], ["N", 0.3322, 0.001, 0.0135], ["N", 0.1662, 0.1658, 0.014], ["N", 0.3306, 0.4988, 0.0139], ["N", 0.4978, 0.8315, 0.0146], ["N", 0.4972, 0.3318, 0.0139], ["N", 0.6643, 0.6642, 0.015], ["N", 0.832, 0.9999, 0.0135], ["N", 0.6663, 0.1668, 0.0144], ["N", 0.8309, 0.4989, 0.0131], ["N", 0.9978, 0.8319, 0.0147], ["N", 0.9988, 0.3338, 0.015], ["Ga", 0.167, 0.6665, 0.0566], ["Ga", 0.3337, 0.001, 0.0561], ["Ga", 0.1675, 0.1669, 0.0562], ["Ga", 0.333, 0.5, 0.0563], ["Ga", 0.4995, 0.8331, 0.0565], ["Ga", 0.4997, 0.3326, 0.0561], ["Ga", 0.6663, 0.6662, 0.0569], ["Ga", 0.8332, 0.0003, 0.0563], ["Ga", 0.6667, 0.167, 0.0563], ["Ga", 0.8325, 0.4992, 0.056], ["Ga", 0.9997, 0.8332, 0.0569], ["Ga", 0.0001, 0.3333, 0.0568], ["N", 0.0, 0.5, 0.0703], ["N", 0.1667, 0.8333, 0.0703], ["N", 0.0, 0.0, 0.0703], ["N", 0.1667, 0.3333, 0.0703], ["N", 0.3333, 0.6667, 0.0703], ["N", 0.3333, 0.1667, 0.0703], ["N", 0.5, 0.5, 0.0703], ["N", 0.6667, 0.8333, 0.0703], ["N", 0.5, 0.0, 0.0703], ["N", 0.6667, 0.3333, 0.0703], ["N", 0.8333, 0.6667, 0.0703], ["N", 0.8333, 0.1667, 0.0703], ["Ga", 0.0, 0.5, 0.1128], ["Ga", 0.1667, 0.8333, 0.1128], ["Ga", 0.0, 0.0, 0.1128], ["Ga", 0.1667, 0.3333, 0.1128], ["Ga", 0.3333, 0.6667, 0.1128], ["Ga", 0.3333, 0.1667, 0.1128], ["Ga", 0.5, 0.5, 0.1128], ["Ga", 0.6667, 0.8333, 0.1128], ["Ga", 0.5, 0.0, 0.1128], ["Ga", 0.6667, 0.3333, 0.1128], ["Ga", 0.8333, 0.6667, 0.1128], ["Ga", 0.8333, 0.1667, 0.1128], ["N", 0.1667, 0.6667, 0.1267], ["N", 0.3333, 1.0, 0.1267], ["N", 0.1667, 0.1667, 0.1267], ["N", 0.3333, 0.5, 0.1267], ["N", 0.5, 0.8333, 0.1267], ["N", 0.5, 0.3333, 0.1267], ["N", 0.6667, 0.6667, 0.1267], ["N", 0.8333, 1.0, 0.1267], ["N", 0.6667, 0.1667, 0.1267], ["N", 0.8333, 0.5, 0.1267], ["N", 0.0, 0.8333, 0.1267], ["N", 1.0, 0.3333, 0.1267], ["Ga", 0.1667, 0.6667, 0.1691], ["Ga", 0.3333, 1.0, 0.1691], ["Ga", 0.1667, 0.1667, 0.1691], ["Ga", 0.3333, 0.5, 0.1691], ["Ga", 0.5, 0.8333, 0.1691], ["Ga", 0.5, 0.3333, 0.1691], ["Ga", 0.6667, 0.6667, 0.1691], ["Ga", 0.8333, 1.0, 0.1691], ["Ga", 0.6667, 0.1667, 0.1691], ["Ga", 0.8333, 0.5, 0.1691], ["Ga", 0.0, 0.8333, 0.1691], ["Ga", 1.0, 0.3333, 0.1691], ["N", 0.0, 0.5, 0.183], ["N", 0.1667, 0.8333, 0.183], ["N", 0.0, 0.0, 0.183], ["N", 0.1667, 0.3333, 0.183], ["N", 0.3333, 0.6667, 0.183], ["N", 0.3333, 0.1667, 0.183], ["N", 0.5, 0.5, 0.183], ["N", 0.6667, 0.8333, 0.183], ["N", 0.5, 0.0, 0.183], ["N", 0.6667, 0.3333, 0.183], ["N", 0.8333, 0.6667, 0.183], ["N", 0.8333, 0.1667, 0.183], ["Ga", 0.0, 0.5, 0.2255], ["Ga", 0.1667, 0.8333, 0.2255], ["Ga", 0.0, 0.0, 0.2255], ["Ga", 0.1667, 0.3333, 0.2255], ["Ga", 0.3333, 0.6667, 0.2255], ["Ga", 0.3333, 0.1667, 0.2255], ["Ga", 0.5, 0.5, 0.2255], ["Ga", 0.6667, 0.8333, 0.2255], ["Ga", 0.5, 0.0, 0.2255], ["Ga", 0.6667, 0.3333, 0.2255], ["Ga", 0.8333, 0.6667, 0.2255], ["Ga", 0.8333, 0.1667, 0.2255], ["N", 0.1667, 0.6667, 0.2394], ["N", 0.3333, 1.0, 0.2394], ["N", 0.1667, 0.1667, 0.2394], ["N", 0.3333, 0.5, 0.2394], ["N", 0.5, 0.8333, 0.2394], ["N", 0.5, 0.3333, 0.2394], ["N", 0.6667, 0.6667, 0.2394], ["N", 0.8333, 1.0, 0.2394], ["N", 0.6667, 0.1667, 0.2394], ["N", 0.8333, 0.5, 0.2394], ["N", 0.0, 0.8333, 0.2394], ["N", 1.0, 0.3333, 0.2394], ["H", 0.3333, 1.0, 0.2616], ["H", 0.1667, 0.1667, 0.2616], ["H", 0.3333, 0.5, 0.2616], ["H", 0.5, 0.8333, 0.2616], ["H", 0.6667, 0.6667, 0.2616], ["H", 0.6667, 0.1667, 0.2616], ["H", 0.8333, 0.5, 0.2616], ["H", 0.0, 0.8333, 0.2616], ["H", 1.0, 0.3333, 0.2616], ["O", 0.5481, 0.4939, 0.8112], ["Nb", 0.9678, 0.2382, 0.7291], ["O", 0.3307, 0.8434, 0.9139], ["O", 0.7298, 0.4683, 0.8578], ["Mg", 0.8413, 0.0212, 0.6676], ["Mg", 0.1202, 0.8207, 0.8806], ["Nb", 0.4217, 0.8026, 0.77], ["O", 0.1556, 0.4785, 0.9156], ["Mg", 0.9931, 0.0116, 0.8427], ["O", 0.582, 0.0928, 0.8512], ["O", 0.9897, 0.0136, 0.6479], ["Mg", 0.3916, 0.0286, 0.8232], ["O", 0.7488, 0.7747, 0.7624], ["Nb", 0.0327, 0.4659, 0.8266], ["O", 0.8224, 0.6523, 0.6502], ["O", 0.1529, 0.8278, 0.9605], ["Nb", 0.0074, 0.8299, 0.7122], ["Mg", 0.7193, 0.6246, 0.7343], ["Mg", 0.6728, 0.2843, 0.8377], ["Nb", 0.6483, 0.6538, 0.9365], ["O", 0.3448, 0.493, 0.8563], ["O", 0.9905, 0.1726, 0.9132], ["O", 0.641, 0.3123, 0.9598], ["O", 0.4986, 0.4993, 0.9601], ["O", 0.1893, 0.3379, 0.6498], ["O", 0.9641, 0.4004, 0.7413], ["O", 0.9605, 0.0376, 0.801], ["O", 0.3278, 0.6627, 0.9596], ["Nb", 0.1777, 0.6597, 0.6684], ["Mg", 0.8235, 0.4946, 0.6682], ["O", 0.8283, 0.798, 0.7038], ["O", 0.0759, 0.6541, 0.8507], ["O", 0.3751, 0.837, 0.69], ["O", 0.545, 0.8428, 0.7375], ["O", 0.6613, 0.7069, 0.8549], ["O", 0.8247, 0.8361, 0.9157], ["O", 0.5031, 0.1777, 0.6925], ["Mg", 0.4947, 0.8281, 0.9407], ["O", 0.362, 0.1466, 0.7555], ["O", 0.6678, 0.0032, 0.9146], ["O", 0.189, 0.5502, 0.6987], ["O", 0.905, 0.6314, 0.733], ["Nb", 0.0044, 0.8359, 0.9378], ["O", 0.3944, 0.6628, 0.7942], ["Mg", 0.6754, 0.6674, 0.6705], ["O", 0.1299, 0.9706, 0.9125], ["Nb", 0.7985, 0.9443, 0.7763], ["Mg", 0.1741, 0.6674, 0.9357], ["Mg", 0.1176, 0.2294, 0.7904], ["O", 0.5061, 0.651, 0.6951], ["O", 0.8272, 0.6939, 0.9608], ["O", 0.0556, 0.3979, 0.864], ["O", 0.821, 0.0889, 0.7499], ["O", 0.1112, 0.2287, 0.7477], ["Nb", 0.0432, 0.7535, 0.8195], ["O", 0.6862, 0.0274, 0.6943], ["O", 0.1408, 0.1949, 0.8557], ["O", 0.2923, 0.3332, 0.9106], ["Nb", 0.9843, 0.3494, 0.9357], ["Nb", 0.1941, 0.352, 0.8771], ["O", 0.0076, 0.5294, 0.6491], ["O", 0.2521, 0.7609, 0.7527], ["O", 0.3039, 0.9575, 0.8621], ["O", 0.6499, 0.4854, 0.697], ["Mg", 0.4866, 0.6678, 0.8734], ["O", 0.1916, 0.9199, 0.8056], ["O", 0.5124, 0.0366, 0.6484], ["Mg", 0.3223, 0.4912, 0.6744], ["Nb", 0.7004, 0.5925, 0.834], ["Mg", 0.4999, 0.3246, 0.9364], ["Mg", 0.2192, 0.1438, 0.7278], ["O", 0.6609, 0.3309, 0.6485], ["O", 0.6579, 0.9163, 0.801], ["O", 0.3202, 0.3253, 0.7883], ["O", 0.5005, 0.9935, 0.961], ["O", 0.3207, 0.6433, 0.6477], ["O", 0.8425, 0.3431, 0.9131], ["Nb", 0.8273, 0.004, 0.9034], ["Mg", 0.1627, 0.168, 0.9377], ["O", 0.0168, 0.5015, 0.9606], ["O", 0.6599, 0.5136, 0.916], ["O", 0.0158, 0.992, 0.961], ["O", 0.1592, 0.0063, 0.6946], ["O", 0.3282, 0.1656, 0.9577], ["Nb", 0.4536, 0.9792, 0.8837], ["Mg", 0.7911, 0.4219, 0.7334], ["O", 0.8276, 0.0065, 0.8634], ["O", 0.0529, 0.6084, 0.7979], ["O", 0.8439, 0.1991, 0.9609], ["O", 0.0801, 0.9263, 0.7469], ["Mg", 0.3565, 0.4892, 0.8119], ["O", 0.4998, 0.844, 0.8682], ["Nb", 0.5336, 0.8307, 0.695], ["O", 0.8516, 0.6841, 0.8079], ["Mg", 0.8211, 0.5037, 0.8988], ["O", 0.0031, 0.8458, 0.8517], ["O", 0.5121, 0.2281, 0.811], ["O", 0.0956, 0.7274, 0.6979], ["Mg", 0.6509, 0.9602, 0.8413], ["O", 0.2083, 0.8326, 0.6472], ["O", 0.79, 0.329, 0.6965], ["Mg", 0.3421, 0.0027, 0.941], ["Nb", 0.4898, 0.3347, 0.6779], ["O", 0.4974, 0.1306, 0.9109], ["O", 0.1509, 0.3243, 0.9606], ["O", 0.8518, 0.3391, 0.8211], ["Mg", 0.2524, 0.9395, 0.7648], ["O", 0.6432, 0.8009, 0.9619], ["O", 0.9883, 0.1748, 0.6941], ["O", 0.6642, 0.8387, 0.6544], ["O", 0.4987, 0.4826, 0.6506], ["Mg", 0.091, 0.6041, 0.7321], ["Mg", 0.3316, 0.0036, 0.6703], ["Mg", 0.1547, 0.1606, 0.6666], ["O", 0.6312, 0.4243, 0.7563], ["Mg", 0.6613, 0.1677, 0.9391], ["O", 0.1379, 0.4, 0.8081], ["Mg", 0.3169, 0.4901, 0.9397], ["Nb", 0.6712, 0.1728, 0.6724], ["O", 0.4356, 0.9565, 0.7884], ["Nb", 0.4726, 0.3035, 0.7787], ["O", 0.5075, 0.6664, 0.9154], ["O", 0.8062, 0.1688, 0.647], ["O", 0.34, 0.1754, 0.6494], ["O", 0.997, 0.6856, 0.9127], ["O", 0.3346, 0.3105, 0.6991]]}, "structure_after_r2scan": {"lattice_angstrom": [[9.567, 5.524, 0.0], [-9.567, 5.524, 0.0], [0.0, 0.0, 46.063]], "sites_fractional": [["Ga", 0.0016, 0.5025, 0.6082], ["Ga", 0.1711, 0.8353, 0.6081], ["Ga", 0.0004, 0.0012, 0.6092], ["Ga", 0.1708, 0.3348, 0.6109], ["Ga", 0.3355, 0.6657, 0.6069], ["Ga", 0.3351, 0.1699, 0.6087], ["Ga", 0.5004, 0.4987, 0.6094], ["Ga", 0.6662, 0.836, 0.6124], ["Ga", 0.5021, 0.0052, 0.6086], ["Ga", 0.6665, 0.3341, 0.6077], ["Ga", 0.8359, 0.6686, 0.6107], ["Ga", 0.8339, 0.1698, 0.607], ["N", 0.1685, 0.6669, 0.5942], ["N", 0.3357, 0.0037, 0.5946], ["N", 0.1681, 0.168, 0.5949], ["N", 0.3366, 0.5001, 0.5946], ["N", 0.5024, 0.8368, 0.5963], ["N", 0.5016, 0.3352, 0.5946], ["N", 0.6672, 0.6702, 0.5969], ["N", 0.8302, 0.9993, 0.5955], ["N", 0.6677, 0.1696, 0.5938], ["N", 0.8346, 0.5012, 0.5951], ["N", 0.0023, 0.8338, 0.5957], ["N", 0.0039, 0.3364, 0.5958], ["Ga", 0.1667, 0.6667, 0.5523], ["Ga", 0.3337, 0.0009, 0.5527], ["Ga", 0.1669, 0.167, 0.5531], ["Ga", 0.3336, 0.499, 0.5528], ["Ga", 0.5015, 0.8343, 0.5533], ["Ga", 0.4999, 0.3336, 0.5526], ["Ga", 0.6667, 0.6676, 0.5539], ["Ga", 0.8324, 0.999, 0.5532], ["Ga", 0.6666, 0.1671, 0.5521], ["Ga", 0.8336, 0.5006, 0.5529], ["Ga", 0.0001, 0.8333, 0.5533], ["Ga", 0.0015, 0.3341, 0.5531], ["N", 0.0, 0.5, 0.5388], ["N", 0.1667, 0.8333, 0.5388], ["N", 0.0, 0.0, 0.5388], ["N", 0.1667, 0.3333, 0.5388], ["N", 0.3333, 0.6667, 0.5388], ["N", 0.3333, 0.1667, 0.5388], ["N", 0.5, 0.5, 0.5388], ["N", 0.6667, 0.8333, 0.5388], ["N", 0.5, 0.0, 0.5388], ["N", 0.6667, 0.3333, 0.5388], ["N", 0.8333, 0.6667, 0.5388], ["N", 0.8333, 0.1667, 0.5388], ["Ga", 0.0, 0.5, 0.4963], ["Ga", 0.1667, 0.8333, 0.4963], ["Ga", 0.0, 0.0, 0.4963], ["Ga", 0.1667, 0.3333, 0.4963], ["Ga", 0.3333, 0.6667, 0.4963], ["Ga", 0.3333, 0.1667, 0.4963], ["Ga", 0.5, 0.5, 0.4963], ["Ga", 0.6667, 0.8333, 0.4963], ["Ga", 0.5, 0.0, 0.4963], ["Ga", 0.6667, 0.3333, 0.4963], ["Ga", 0.8333, 0.6667, 0.4963], ["Ga", 0.8333, 0.1667, 0.4963], ["N", 0.1667, 0.6667, 0.4825], ["N", 0.3333, 1.0, 0.4825], ["N", 0.1667, 0.1667, 0.4825], ["N", 0.3333, 0.5, 0.4825], ["N", 0.5, 0.8333, 0.4825], ["N", 0.5, 0.3333, 0.4825], ["N", 0.6667, 0.6667, 0.4825], ["N", 0.8333, 1.0, 0.4825], ["N", 0.6667, 0.1667, 0.4825], ["N", 0.8333, 0.5, 0.4825], ["N", 0.0, 0.8333, 0.4825], ["N", 1.0, 0.3333, 0.4825], ["Ga", 0.1667, 0.6667, 0.44], ["Ga", 0.3333, 1.0, 0.44], ["Ga", 0.1667, 0.1667, 0.44], ["Ga", 0.3333, 0.5, 0.44], ["Ga", 0.5, 0.8333, 0.44], ["Ga", 0.5, 0.3333, 0.44], ["Ga", 0.6667, 0.6667, 0.44], ["Ga", 0.8333, 1.0, 0.44], ["Ga", 0.6667, 0.1667, 0.44], ["Ga", 0.8333, 0.5, 0.44], ["Ga", 0.0, 0.8333, 0.44], ["Ga", 1.0, 0.3333, 0.44], ["N", 0.0, 0.5, 0.4261], ["N", 0.1667, 0.8333, 0.4261], ["N", 0.0, 0.0, 0.4261], ["N", 0.1667, 0.3333, 0.4261], ["N", 0.3333, 0.6667, 0.4261], ["N", 0.3333, 0.1667, 0.4261], ["N", 0.5, 0.5, 0.4261], ["N", 0.6667, 0.8333, 0.4261], ["N", 0.5, 0.0, 0.4261], ["N", 0.6667, 0.3333, 0.4261], ["N", 0.8333, 0.6667, 0.4261], ["N", 0.8333, 0.1667, 0.4261], ["Ga", 0.0, 0.5, 0.3836], ["Ga", 0.1667, 0.8333, 0.3836], ["Ga", 0.0, 0.0, 0.3836], ["Ga", 0.1667, 0.3333, 0.3836], ["Ga", 0.3333, 0.6667, 0.3836], ["Ga", 0.3333, 0.1667, 0.3836], ["Ga", 0.5, 0.5, 0.3836], ["Ga", 0.6667, 0.8333, 0.3836], ["Ga", 0.5, 0.0, 0.3836], ["Ga", 0.6667, 0.3333, 0.3836], ["Ga", 0.8333, 0.6667, 0.3836], ["Ga", 0.8333, 0.1667, 0.3836], ["N", 0.1667, 0.6667, 0.3697], ["N", 0.3333, 1.0, 0.3697], ["N", 0.1667, 0.1667, 0.3697], ["N", 0.3333, 0.5, 0.3697], ["N", 0.5, 0.8333, 0.3697], ["N", 0.5, 0.3333, 0.3697], ["N", 0.6667, 0.6667, 0.3697], ["N", 0.8333, 1.0, 0.3697], ["N", 0.6667, 0.1667, 0.3697], ["N", 0.8333, 0.5, 0.3697], ["N", 0.0, 0.8333, 0.3697], ["N", 1.0, 0.3333, 0.3697], ["H", 0.3333, 1.0, 0.3475], ["H", 0.1667, 0.1667, 0.3475], ["H", 0.3333, 0.5, 0.3475], ["H", 0.5, 0.8333, 0.3475], ["H", 0.6667, 0.6667, 0.3475], ["H", 0.6667, 0.1667, 0.3475], ["H", 0.8333, 0.5, 0.3475], ["H", 0.0, 0.8333, 0.3475], ["H", 1.0, 0.3333, 0.3475], ["Ga", 0.0001, 0.499, 0.001], ["Ga", 0.1656, 0.8319, 0.0018], ["Ga", 0.0003, 0.9986, 0.0006], ["Ga", 0.1629, 0.3299, 0.0006], ["Ga", 0.3327, 0.6655, 0.9995], ["Ga", 0.3334, 0.1666, 0.9983], ["Ga", 0.4986, 0.4975, 0.0016], ["Ga", 0.6651, 0.8303, 0.0009], ["Ga", 0.5014, 0.9986, 0.0003], ["Ga", 0.6636, 0.3298, 0.9982], ["Ga", 0.8316, 0.666, 0.0011], ["Ga", 0.8337, 0.1677, 0.0005], ["N", 0.1667, 0.666, 0.0141], ["N", 0.3331, 0.0, 0.0134], ["N", 0.167, 0.165, 0.0139], ["N", 0.3315, 0.4982, 0.0137], ["N", 0.4988, 0.8308, 0.0143], ["N", 0.4982, 0.3311, 0.0138], ["N", 0.6653, 0.6638, 0.0148], ["N", 0.8332, 0.9992, 0.0132], ["N", 0.667, 0.1659, 0.0141], ["N", 0.8319, 0.4984, 0.0129], ["N", 0.9988, 0.8315, 0.0146], ["N", 0.9993, 0.3331, 0.0148], ["Ga", 0.1671, 0.6665, 0.0565], ["Ga", 0.3338, 0.0008, 0.056], ["Ga", 0.1675, 0.1667, 0.0562], ["Ga", 0.333, 0.5, 0.0562], ["Ga", 0.4996, 0.8331, 0.0564], ["Ga", 0.4997, 0.3325, 0.0561], ["Ga", 0.6664, 0.6663, 0.0569], ["Ga", 0.8334, 0.0002, 0.0562], ["Ga", 0.6667, 0.1668, 0.0562], ["Ga", 0.8326, 0.4992, 0.0559], ["Ga", 0.9998, 0.8332, 0.0568], ["Ga", 1.0, 0.3332, 0.0567], ["N", 0.0, 0.5, 0.0703], ["N", 0.1667, 0.8333, 0.0703], ["N", 0.0, 0.0, 0.0703], ["N", 0.1667, 0.3333, 0.0703], ["N", 0.3333, 0.6667, 0.0703], ["N", 0.3333, 0.1667, 0.0703], ["N", 0.5, 0.5, 0.0703], ["N", 0.6667, 0.8333, 0.0703], ["N", 0.5, 0.0, 0.0703], ["N", 0.6667, 0.3333, 0.0703], ["N", 0.8333, 0.6667, 0.0703], ["N", 0.8333, 0.1667, 0.0703], ["Ga", 0.0, 0.5, 0.1128], ["Ga", 0.1667, 0.8333, 0.1128], ["Ga", 0.0, 0.0, 0.1128], ["Ga", 0.1667, 0.3333, 0.1128], ["Ga", 0.3333, 0.6667, 0.1128], ["Ga", 0.3333, 0.1667, 0.1128], ["Ga", 0.5, 0.5, 0.1128], ["Ga", 0.6667, 0.8333, 0.1128], ["Ga", 0.5, 0.0, 0.1128], ["Ga", 0.6667, 0.3333, 0.1128], ["Ga", 0.8333, 0.6667, 0.1128], ["Ga", 0.8333, 0.1667, 0.1128], ["N", 0.1667, 0.6667, 0.1267], ["N", 0.3333, 1.0, 0.1267], ["N", 0.1667, 0.1667, 0.1267], ["N", 0.3333, 0.5, 0.1267], ["N", 0.5, 0.8333, 0.1267], ["N", 0.5, 0.3333, 0.1267], ["N", 0.6667, 0.6667, 0.1267], ["N", 0.8333, 1.0, 0.1267], ["N", 0.6667, 0.1667, 0.1267], ["N", 0.8333, 0.5, 0.1267], ["N", 0.0, 0.8333, 0.1267], ["N", 1.0, 0.3333, 0.1267], ["Ga", 0.1667, 0.6667, 0.1691], ["Ga", 0.3333, 1.0, 0.1691], ["Ga", 0.1667, 0.1667, 0.1691], ["Ga", 0.3333, 0.5, 0.1691], ["Ga", 0.5, 0.8333, 0.1691], ["Ga", 0.5, 0.3333, 0.1691], ["Ga", 0.6667, 0.6667, 0.1691], ["Ga", 0.8333, 1.0, 0.1691], ["Ga", 0.6667, 0.1667, 0.1691], ["Ga", 0.8333, 0.5, 0.1691], ["Ga", 0.0, 0.8333, 0.1691], ["Ga", 1.0, 0.3333, 0.1691], ["N", 0.0, 0.5, 0.183], ["N", 0.1667, 0.8333, 0.183], ["N", 0.0, 0.0, 0.183], ["N", 0.1667, 0.3333, 0.183], ["N", 0.3333, 0.6667, 0.183], ["N", 0.3333, 0.1667, 0.183], ["N", 0.5, 0.5, 0.183], ["N", 0.6667, 0.8333, 0.183], ["N", 0.5, 0.0, 0.183], ["N", 0.6667, 0.3333, 0.183], ["N", 0.8333, 0.6667, 0.183], ["N", 0.8333, 0.1667, 0.183], ["Ga", 0.0, 0.5, 0.2255], ["Ga", 0.1667, 0.8333, 0.2255], ["Ga", 0.0, 0.0, 0.2255], ["Ga", 0.1667, 0.3333, 0.2255], ["Ga", 0.3333, 0.6667, 0.2255], ["Ga", 0.3333, 0.1667, 0.2255], ["Ga", 0.5, 0.5, 0.2255], ["Ga", 0.6667, 0.8333, 0.2255], ["Ga", 0.5, 0.0, 0.2255], ["Ga", 0.6667, 0.3333, 0.2255], ["Ga", 0.8333, 0.6667, 0.2255], ["Ga", 0.8333, 0.1667, 0.2255], ["N", 0.1667, 0.6667, 0.2394], ["N", 0.3333, 1.0, 0.2394], ["N", 0.1667, 0.1667, 0.2394], ["N", 0.3333, 0.5, 0.2394], ["N", 0.5, 0.8333, 0.2394], ["N", 0.5, 0.3333, 0.2394], ["N", 0.6667, 0.6667, 0.2394], ["N", 0.8333, 1.0, 0.2394], ["N", 0.6667, 0.1667, 0.2394], ["N", 0.8333, 0.5, 0.2394], ["N", 0.0, 0.8333, 0.2394], ["N", 1.0, 0.3333, 0.2394], ["H", 0.3333, 1.0, 0.2616], ["H", 0.1667, 0.1667, 0.2616], ["H", 0.3333, 0.5, 0.2616], ["H", 0.5, 0.8333, 0.2616], ["H", 0.6667, 0.6667, 0.2616], ["H", 0.6667, 0.1667, 0.2616], ["H", 0.8333, 0.5, 0.2616], ["H", 0.0, 0.8333, 0.2616], ["H", 1.0, 0.3333, 0.2616], ["O", 0.5622, 0.492, 0.8116], ["Nb", 0.9791, 0.2331, 0.7302], ["O", 0.3299, 0.8405, 0.9129], ["O", 0.743, 0.4679, 0.8582], ["Mg", 0.8465, 0.0251, 0.6675], ["Mg", 0.1377, 0.8164, 0.8813], ["Nb", 0.4343, 0.7994, 0.7703], ["O", 0.1584, 0.4736, 0.9154], ["Mg", 0.0037, 0.007, 0.844], ["O", 0.5981, 0.0936, 0.8524], ["O", 0.9945, 0.0171, 0.6477], ["Mg", 0.402, 0.0273, 0.8226], ["O", 0.7629, 0.7722, 0.7626], ["Nb", 0.0447, 0.4651, 0.8264], ["O", 0.824, 0.6514, 0.6497], ["O", 0.1549, 0.8249, 0.9605], ["Nb", 0.018, 0.8306, 0.7128], ["Mg", 0.73, 0.6223, 0.7341], ["Mg", 0.6878, 0.2844, 0.8384], ["Nb", 0.6503, 0.6507, 0.9368], ["O", 0.3528, 0.4895, 0.8567], ["O", 0.9951, 0.1701, 0.9134], ["O", 0.6427, 0.3111, 0.9595], ["O", 0.5012, 0.4978, 0.9602], ["O", 0.1933, 0.3378, 0.6495], ["O", 0.9742, 0.3957, 0.7411], ["O", 0.9744, 0.0335, 0.8022], ["O", 0.3293, 0.661, 0.9594], ["Nb", 0.1839, 0.6616, 0.6681], ["Mg", 0.8264, 0.4967, 0.6689], ["O", 0.8389, 0.7969, 0.7038], ["O", 0.0941, 0.6536, 0.8506], ["O", 0.3844, 0.8395, 0.6893], ["O", 0.5536, 0.8388, 0.7375], ["O", 0.6695, 0.7057, 0.8554], ["O", 0.8291, 0.8343, 0.9155], ["O", 0.5059, 0.1768, 0.6924], ["Mg", 0.4962, 0.8252, 0.9406], ["O", 0.376, 0.1458, 0.7559], ["O", 0.6682, 0.0004, 0.9139], ["O", 0.1951, 0.551, 0.6981], ["O", 0.914, 0.6263, 0.7319], ["Nb", 0.0075, 0.8339, 0.9373], ["O", 0.4071, 0.657, 0.7938], ["Mg", 0.6807, 0.6681, 0.6707], ["O", 0.1367, 0.9685, 0.9127], ["Nb", 0.8121, 0.9391, 0.7776], ["Mg", 0.1754, 0.6656, 0.936], ["Mg", 0.1296, 0.2253, 0.7911], ["O", 0.5101, 0.6504, 0.694], ["O", 0.8295, 0.6916, 0.9607], ["O", 0.0632, 0.3933, 0.864], ["O", 0.834, 0.0809, 0.7507], ["O", 0.1247, 0.2261, 0.7483], ["Nb", 0.0563, 0.7528, 0.8201], ["O", 0.6916, 0.0295, 0.6943], ["O", 0.1501, 0.192, 0.8567], ["O", 0.2994, 0.3323, 0.9114], ["Nb", 0.9877, 0.3468, 0.9359], ["Nb", 0.2013, 0.3497, 0.8775], ["O", 0.0116, 0.533, 0.6492], ["O", 0.2649, 0.7578, 0.7528], ["O", 0.3175, 0.9605, 0.8616], ["O", 0.6534, 0.4878, 0.6964], ["Mg", 0.494, 0.6655, 0.8734], ["O", 0.2032, 0.9184, 0.8056], ["O", 0.5177, 0.0398, 0.648], ["Mg", 0.3265, 0.4915, 0.6741], ["Nb", 0.7124, 0.5927, 0.8348], ["Mg", 0.5005, 0.321, 0.9358], ["Mg", 0.2338, 0.1443, 0.728], ["O", 0.6643, 0.3327, 0.6484], ["O", 0.6684, 0.9102, 0.8015], ["O", 0.3318, 0.3206, 0.7894], ["O", 0.5009, 0.9905, 0.9607], ["O", 0.3239, 0.643, 0.647], ["O", 0.8467, 0.3396, 0.913], ["Nb", 0.8308, 0.0022, 0.9041], ["Mg", 0.1663, 0.1669, 0.9381], ["O", 0.0196, 0.4991, 0.9606], ["O", 0.6634, 0.5133, 0.9157], ["O", 0.0192, 0.9899, 0.9607], ["O", 0.166, 0.0068, 0.6946], ["O", 0.3306, 0.1634, 0.9577], ["Nb", 0.4648, 0.9806, 0.8836], ["Mg", 0.8033, 0.4189, 0.7345], ["O", 0.8354, 0.0027, 0.8644], ["O", 0.061, 0.607, 0.7979], ["O", 0.8447, 0.1943, 0.9606], ["O", 0.0928, 0.9249, 0.7475], ["Mg", 0.3678, 0.4859, 0.8124], ["O", 0.5028, 0.8399, 0.8677], ["Nb", 0.5408, 0.8309, 0.6949], ["O", 0.8634, 0.6864, 0.8089], ["Mg", 0.8259, 0.5019, 0.8995], ["O", 0.0168, 0.8417, 0.8529], ["O", 0.5279, 0.2258, 0.8112], ["O", 0.1105, 0.7337, 0.6983], ["Mg", 0.6592, 0.9555, 0.8416], ["O", 0.2128, 0.8335, 0.6469], ["O", 0.7928, 0.3313, 0.6964], ["Mg", 0.3425, 0.0, 0.9404], ["Nb", 0.4948, 0.3358, 0.6775], ["O", 0.5014, 0.13, 0.9109], ["O", 0.152, 0.322, 0.9608], ["O", 0.8642, 0.3385, 0.8203], ["Mg", 0.2659, 0.9372, 0.7649], ["O", 0.6456, 0.8006, 0.9616], ["O", 0.9957, 0.1737, 0.6947], ["O", 0.6692, 0.8408, 0.6544], ["O", 0.501, 0.4812, 0.6501], ["Mg", 0.1024, 0.603, 0.7317], ["Mg", 0.3371, 0.0048, 0.6701], ["Mg", 0.1598, 0.1617, 0.667], ["O", 0.6417, 0.4224, 0.7566], ["Mg", 0.6631, 0.1655, 0.9394], ["O", 0.1493, 0.3987, 0.8078], ["Mg", 0.3197, 0.4881, 0.94], ["Nb", 0.6747, 0.1739, 0.6727], ["O", 0.4477, 0.9541, 0.7886], ["Nb", 0.4859, 0.302, 0.7795], ["O", 0.511, 0.6651, 0.9154], ["O", 0.8099, 0.1716, 0.6469], ["O", 0.3445, 0.1762, 0.6491], ["O", 0.0024, 0.6831, 0.9128], ["O", 0.3389, 0.31, 0.6987]]}, "definitions": "The barrier for holes is the channel's valence edge less the insulator's, and that for electrons is the insulator's conduction edge less the channel's. By our own rule, the glass's valence edge passes over one filled level for every 20 anions, which in oxides usually puts it 0.2 to 0.7 eV under the highest, and with nitrogen can put it further. Its conduction edge passes over up to as many empty levels that are spread over fewer than ten atoms.", "run_times": ["r²SCAN and HSE06 on the channel's crystal (4 atoms): 11 s on 16 vCPUs (Intel Xeon).", "melt, quench and vibrations of the glass with PET-MAD, 6 runs (117 atoms): 2,154 to 2,867 s each on 4 vCPUs (AMD EPYC).", "r²SCAN relaxation of the glass in the DFT code, 6 runs (117 atoms): 114 to 798 s each on 16 vCPUs (AMD EPYC, Intel Xeon).", "levels of the glass in the DFT code, once with HSE06 and twice with dielectric-dependent PBE0, 6 runs (117 atoms): 265 to 1,353 s each on 16 vCPUs (AMD EPYC, Intel Xeon).", "melt and quench of the insulator on the channel with PET-MAD, 10 runs (294 atoms): 858 to 2,534 s each on 16 vCPUs (AMD EPYC, Intel Xeon).", "r²SCAN relaxation of the stack in the DFT code, 10 runs (384 atoms): 367 to 1,174 s each on 16 vCPUs (AMD EPYC, Intel Xeon)."]}